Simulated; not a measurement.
{"formula": "Ba3Sc4O9", "space_group": "R-3m", "property": "point defect", "of": {"defect": "K on Ba's site", "site": ["Ba", "6c", 0, 0, 0.4211]}, "method": {"name": "HSE06 supercell at one k-point, with the atoms held where r²SCAN left them after a search in PBEsol, and corrected for its size", "program": "VASP 6.6.1, with our DFT code for the band gap and the permittivities, and pydefect 0.10.1 for the correction", "known_error": "Only two deep acceptors' levels were checked, which were 0.06 and 0.13 eV deeper than measured; it binds localised holes less deeply than our study in r²SCAN, by up to 2 eV in the widest gaps."}, "notes": ["This K has no valence electron left to give once the defect's charge is −1, so at +1 the further holes are on the host's atoms, some of which may have formed a new bond. Only the nearest neighbours are listed, so longer bonds may be left out.", "The remaining notes are on the crystal's structure and ground state.", "The gap in r²SCAN is typically 20 to 30% too narrow, by our tests."], "caution": "Some of these results are doubtful; see the notes after them.", "values": {"host_band_gap_eV": 4.95, "stable_charges": [1, 0, -1], "further_charges_may_be_stable": true, "transition_levels": [{"charges": "+1/0", "above_valence_band_eV": 0.28, "below_conduction_band_eV": 4.67}, {"charges": "0/-1", "above_valence_band_eV": 0.34, "below_conduction_band_eV": 4.62}]}, "structure": {"cell": {"a": 5.789, "c": 23.816}, "sites": [["Ba", "3a", 0, 0, 0], ["Ba", "6c", 0, 0, 0.4211], ["Sc", "6c", 0, 0, 0.1577], ["Sc", "6c", 0, 0, 0.2821], ["O", "9e", 0.5, 0, 0], ["O", "18h", 0.1614, 0.8386, 0.7769]], "relaxed_in": "r²SCAN", "starting_structure": "a calculated one, made by putting other elements into a structure from the Materials Project or the Crystallography Open Database and relaxing it with the learned potential PET-OMat"}, "ground_state": {"method": "r²SCAN", "program": "our DFT code", "energy_above_hull_meV_per_atom": 0, "magnetic_order": "none"}, "notes_on_the_results": {"notes": ["Charges from +1 to −1 were calculated, in a supercell of 64 atoms whose images lie 10.4 Å apart. There, at one mean-value k-point, away from Γ, VASP relaxed eight defect structures with PBEsol, and then, with r²SCAN, the best at each charge that the defect held. A relaxation stops, often at its first step in the second functional, once it is predicted to gain under 4 meV more in the first or 8 meV in the second, and that gain is counted. One that runs out of steps may have up to 50 meV left. The size correction (after Kumagai and Oba) uses a static permittivity of 24 to 31 by axis. Of two sites it is on the one that is lowest at a charge of −1, by 0.22 eV in PBEsol. Its other charges were started only there, and on another site its levels may differ.", "VASP then ran HSE06 on three of the defect's structures and on the perfect cell, with the atoms held. Those are the states that were stable in r²SCAN or might become so, and the hybrid hasn't tested any other charge. The valence-band top is the perfect cell's highest level, moved by r²SCAN's step from its k-point to the true top, and the gap of 5.0 eV is HSE06's by our DFT code.", "As the Fermi level rises through the gap, the defect's charge goes from +1 to 0, then −1. (+1/0) lies 0.28 eV above the valence-band top and 4.67 eV below the conduction-band bottom. (0/−1) lies 0.34 eV above the valence-band top and 4.62 eV below the conduction-band bottom.", "Counting from the valence-band top, the study from r²SCAN's energies, in the same gap, has (0/−1) at 0.58 eV. That study's energy at a charge of 0 isn't plain r²SCAN's, whose self-interaction tends to spread a carrier. The trapped hole's energy is taken from its orbital, as calculated in the same structure without that carrier.", "At a charge of −1, it has 9 O at 2.76 to 3.00 Å and 1 Sc at 3.31 Å, where Ba had 9 O at 2.68 to 2.94 Å and 1 Sc at 3.31 Å. At a charge of 0, with one unpaired electron and 86% of the atoms' spin on two O, it has 9 O at 2.74 to 3.03 Å and 1 Sc at 3.30 Å, where Ba had 9 O at 2.68 to 2.94 Å and 1 Sc at 3.31 Å. At a charge of +1, it has 7 O at 2.57 to 2.87 Å, where Ba had 9 O at 2.68 to 2.94 Å (of which 2 O are now 3.21 Å away), and lies 0.3 Å off the site, and 2 O atoms have moved 0.7 to 0.8 Å off their sites.", "At a charge of +1, HSE06 leaves a force of 0.7 eV/Å, net of any in the perfect cell, on an atom, so that state might gain up to some tenths of an eV by relaxing. With self-interaction taken out, the study in r²SCAN traps a hole 0.58 eV from the valence-band top, at a charge of 0. Methods can differ by half an eV or more on such a carrier, even on one structure.", "No starting structure put a second hole into the first one's distortion, so a state with two may lie lower than any here, which would deepen its level or add one.", "The charge 0 is stable by only 0.03 eV, which is within this method's error, so it may not be stable at all. In the study in r²SCAN, the last hole at a charge of +1 is bound hardly more deeply, if at all, than one that traps itself in the perfect crystal, which gains 0.41 eV with its self-interaction avoided. So it may belong or pass to the host, and that charge may not be stable. HSE06 often makes so wide a gap too narrow, by a few tenths of an eV or, in the widest, by over 2 eV, so levels may lie further from one edge or both than is given, and one just inside the true gap may be missed."]}, "run_times": {"this_property": ["Our DFT code, r²SCAN single point (16 atoms, 49 k-points): 5 s on 4 vCPUs (AMD EPYC).", "Our DFT code, HSE06 single point with band energies (16 atoms, 25 k-points, bands at 4 k-points): 52 s on 16 vCPUs (AMD EPYC).", "Our DFT code, r²SCAN single point with band energies (16 atoms, 108 k-points, bands at 4 k-points): 9 s on 4 vCPUs (AMD EPYC).", "Our DFT code, r²SCAN DFPT Γ-point phonons, permittivity and Born charges with their ground state (16 atoms, 49 k-points, further k-points of its own for the field's response): 27 s on 16 vCPUs (AMD EPYC).", "pydefect, finite-size charge corrections, 16 runs: 2 to 6 s each on 4 vCPUs, summing to 37 s.", "Its runs, timed or not, include those on the perfect crystal, and the semilocal search for the defect's structures."]}}